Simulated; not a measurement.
{"formula": "NiPdO3", "space_group": "Imm2", "property": "relaxed structure and formation energy", "method": {"name": "r²SCAN+U (U = 2.4 eV on Ni)", "program": "dft", "known_error": "On oxides and halides with a U in our tests, it missed measured formation enthalpies by 0.03 eV per atom and volumes by 1% on average. Its competing phases and elements may have used any of our builds. Put on one zero, their energies agreed within 0.13 meV per atom in nine of ten, but about one magnetic run in fifty ended in another state."}, "notes": ["A learned potential took the relaxation's first steps, and DFT finished it. No distortion of lower symmetry was looked for, except any that an order of spins or orbitals brings, so the crystal may be unstable against one.", "The hull is built from a list of measured and predicted phases of these elements, in the same method. Most of those were relaxed by a learned potential and then loosely by DFT, which in a few left the potential's cell as it was.", "The energies of the metals with a U, and of O₂, F₂ and Cl₂, each have a shift that is fitted to measured formation enthalpies.", "A label such as O1 counts that element's sites, in the structure's order.", "The formation energy is relative to Ni's fitted energy, fcc Pd (ferromagnetic in r²SCAN, unlike the real metal; the moments lower that metal by about 10 meV per Pd atom) and O₂'s fitted energy.", "r²SCAN+U can choose the wrong magnetic order, or give one to a crystal that really has none."], "caution": "Some of these results are doubtful; see the notes after them.", "values": {"formation_energy_eV_per_atom": -0.737, "energy_above_hull_meV_per_atom": 123, "band_gap_eV": 0.0, "states_at_fermi_level_per_eV_per_atom": 0.05, "unenhanced_sommerfeld_coefficient_mJ_per_K2_per_mol_of_atoms": 0.12, "density_g_per_cm3": 6.45, "volume_Å3_per_atom": 10.97, "magnetic_order": "antiferromagnetic", "kind_of_order_is_decided_in_this_method": true, "net_moment_μB_per_formula_unit": 0.0, "dimensions_of_bonding": 3, "is_polar": true, "nearest_neighbours_Å": {"Ni–O": 2.01, "Pd–O": 2.02}, "neighbours": {"Ni": "6 O (2 at 2.01, 2 at 2.03 and 2 at 2.12 Å) [NiO₆ octahedron, angles 82 to 98°]", "Pd": "6 O (4 at 2.02 and 2 at 2.03 Å) [PdO₆ octahedron, angles 82 to 98°]", "O1": "2 Ni at 2.01 Å and 2 Pd at 2.03 Å", "O2": "2 Pd at 2.02 Å and 2 Ni at 2.12 Å", "O3": "2 Pd at 2.02 Å and 2 Ni at 2.03 Å"}, "shortest_distances_of_other_pairs_Å": {"Ni–Pd": 2.86, "Ni–Ni": 2.99, "Pd–Pd": 2.99}, "lowest_mixture_of_other_formulas": [{"formula": "Ni2PdO4", "space_group": "Cmmm", "share_of_atoms": 0.56, "formation_energy_eV_per_atom": -0.954, "structure_is_from": "Alexandria"}, {"formula": "NiPd3O6", "space_group": "Pbam", "share_of_atoms": 0.4, "formation_energy_eV_per_atom": -0.753, "structure_is_from": "our own calculations"}, {"formula": "O2", "share_of_atoms": 0.04}], "energy_above_that_mixture_meV_per_atom": 98}, "structure": {"cell": {"a": 2.988, "b": 3.971, "c": 9.248}, "sites": [["Ni", "2a", 0, 0, 0], ["Pd", "2a", 0, 0, 0.309], ["O", "2b", 0, 0.5, 0.3548], ["O", "2b", 0, 0.5, 0.6619], ["O", "2b", 0, 0.5, 0.9554]], "relaxed_in": "r²SCAN+U (U = 2.4 eV on Ni)", "before_relaxation": {"source": "a calculated one from the Alexandria database", "space_group": "Imm2", "cell": {"a": 3.035, "b": 4.022, "c": 9.384}, "sites": [["Ni", "2a", 0, 0, 0], ["Pd", "2a", 0, 0, 0.3084], ["O", "2b", 0, 0.5, 0.3567], ["O", "2b", 0, 0.5, 0.6617], ["O", "2b", 0, 0.5, 0.9542]]}}, "notes_on_the_results": {"notes": ["The states at the Fermi level are averaged over about 0.1 eV. Its bands overlap so little that this average may be what gives it most of them, so they and the Sommerfeld coefficient are only rough.", "Through its 6 O, Ni shares edges with 2 Ni and 5 Pd, and corners with 2 Ni (Ni–O–Ni 157°) and 2 Pd. Through its 6 O, Pd shares edges with 5 Ni and 2 Pd, and corners with 2 Ni and 2 Pd (Pd–O–Pd 156°).", "The crystal lies 123 meV per atom above another structure of this formula, one built by analogy with a form of NiVO₃, in space group R-3. That structure has a formation energy of −0.860 eV per atom and 10.3 Å³ per atom, and is listed with 10 atoms in its primitive cell. On its own mesh of k-points, that structure's gap is 1.7 eV in r²SCAN+U (a full calculation may find another magnetic order, and a gap that differs by about 1 eV).", "Occupations of the d shells' natural orbitals, out of 1 for each spin, with U = 2.4 eV on Ni: Ni, majority 1.00 × 3, 0.98 × 2 and minority 0.99 × 3, 0.16, 0.15.", "The electrons with a U may settle in several states, and this is the lowest that a search found in this cell.", "It has no gap, as the valence and conduction bands overlap, by at least 0.09 eV.", "The crystal comes out as a metal with its U, which suits insulators: a U favours moments, and an order of charges or orbitals that would open a gap can be missed."]}, "run_times": {"relaxation_and_ground_state": ["The learned potential PET-OMat, first guess at the structure, which DFT may not use (5 atoms): 9 s on 4 vCPUs (AMD EPYC).", "r²SCAN+U single point, 20 runs: from 6 s (10 atoms, 40 k-points, spin-polarised, light settings) to 33 s (5 atoms, 2,000 k-points, spin-polarised) on 4 vCPUs (AMD EPYC), summing to 4.6 min.", "r²SCAN+U single point, 3 runs (spin-polarised): from 18 s (20 atoms, 144 k-points, light settings) to 34 s (10 atoms, 1,000 k-points) on 16 vCPUs (AMD EPYC), summing to 76 s.", "r²SCAN+U search for the lowest filling of the orbitals, 2 runs (spin-polarised, light settings): 8 s (5 atoms, 48 k-points) and 8 s (10 atoms, 3×3×3 k-mesh) on 4 vCPUs (AMD EPYC).", "r²SCAN+U relaxation, 2 runs (spin-polarised, 6 steps): 15 s (5 atoms, 800 k-points) and 22 s (10 atoms, 320 k-points) on 16 vCPUs (AMD EPYC).", "r²SCAN+U single point with band energies, 3 runs (10 atoms, 1,000 k-points, spin-polarised): from 20 s (bands at 34 k-points) to 46 s (bands at 631 k-points) on 16 vCPUs (AMD EPYC), summing to 90 s.", "Together these used 74 vCPU-minutes."]}}